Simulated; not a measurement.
{"series": "A molecule breaks one of a surface atom's bonds (the etchant: CHF₃; the proton's relay: none; the surface: α-quartz SiO₂(0001) with 9.7 F per nm²; the site: 1; the atom's end groups at first: F₂; the kind of bond: one to the solid; the earlier steps' gas: HF)", "what_changes": "the number of earlier steps on that atom", "about": "These values are gathered from the members' own records, and the series may have further members that aren't given here. A pair of members is compared in the methods that have both. The methods disagree on it if two put it in opposite orders, each by more than any stated margin, and it's otherwise too close to tell if one is within that margin. Signs are counted likewise. A percentage is null where the mean size is within the margin. Agreement between methods doesn't show that they're right.", "quantities": [{"quantity": "the reaction energy, in eV", "methods_and_checks": [{"for": ["0, (*O)₂SiF₂, bond to *O (a back bond)"], "about": "Plane-wave PAW DFT on slabs in VASP 6.6.1, with no zero-point terms. A learned potential proposed the structures, r²SCAN+rVV10 converged them, and any other method is a single point on those. Where 17 saddles from the same search were set against experiments, mostly for small molecules on silicon and metals, r²SCAN+rVV10's energy from the gas was off by 0.38 eV on average (70% of their mean size), and too low in 16. Against seven measured activation energies of eliminations from silanes, halodisilanes and germanes in the gas, r²SCAN+rVV10 with zero-point terms was off by 0.18 eV on average (8%), and missed our mark on the changes between like reactions (0.28 eV off, or about 100% of their mean size). On those molecules ωB97M-V (7%) and CCSD(T) (5%) met our marks. The highest step of one atom's removal didn't predict the measured activation energies of eight whole etches of Si and SiO₂, and missed our mark. Three of those, all by halogens or their atoms, had a stage for which no path to a stable product was found, and the other five were off by 0.8 eV on average (about 80%). These checks, and any counts of repeated searches, are from calculations in our DFT code, another code. The quickest 26 of 28 steps that were searched afresh in both codes had the same sort of outcome, though in one a search found only a part of the path. Their r²SCAN+rVV10 barriers and other energies differed by a mean 0.018 eV (under 2%), and by at most 0.05 eV but for two reaction energies (0.13 and 0.28 eV), whose searches probably found different products. The other 2 weren't compared. RPBE has no dispersion term, so can put a state that dispersion binds, as it does a large adsorbed molecule, far too high. The methods' agreement is therefore also counted without it. A value “on a cluster” is a hybrid's on the slab, corrected to the named method on a cluster that is cut from it, and so isn't independent of that hybrid's."}, {"for": ["1, (*O)SiF₃, bond to *O (a back bond)"], "about": "Plane-wave PAW DFT on slabs in VASP 6.6.1, with no zero-point terms. A learned potential proposed the structures, r²SCAN+rVV10 converged them, and any other method is a single point on those. Where 17 saddles from the same search were set against experiments, mostly for small molecules on silicon and metals, r²SCAN+rVV10's energy from the gas was off by 0.38 eV on average (70% of their mean size), and too low in 16. Against seven measured activation energies of eliminations from silanes, halodisilanes and germanes in the gas, r²SCAN+rVV10 with zero-point terms was off by 0.18 eV on average (8%), and missed our mark on the changes between like reactions (0.28 eV off, or about 100% of their mean size). On those molecules ωB97M-V (7%) and CCSD(T) (5%) met our marks. The highest step of one atom's removal didn't predict the measured activation energies of eight whole etches of Si and SiO₂, and missed our mark. Three of those, all by halogens or their atoms, had a stage for which no path to a stable product was found, and the other five were off by 0.8 eV on average (about 80%). These checks, and any counts of repeated searches, are from calculations in our DFT code, another code. The quickest 26 of 28 steps that were searched afresh in both codes had the same sort of outcome, though in one a search found only a part of the path. Their r²SCAN+rVV10 barriers and other energies differed by a mean 0.018 eV (under 2%), and by at most 0.05 eV but for two reaction energies (0.13 and 0.28 eV), whose searches probably found different products. The other 2 weren't compared. RPBE has no dispersion term, so can put a state that dispersion binds, as it does a large adsorbed molecule, far too high. The methods' agreement is therefore also counted without it."}], "members": [{"member": "0, (*O)₂SiF₂, bond to *O (a back bond)", "note": "Its own record lists a doubt. It's to the lowest product found, which is at another bond or site than the path. The path's own is +1.05 eV in r²SCAN+rVV10.", "r²SCAN+rVV10": 0.61, "HSE06-D3(BJ)": 0.92, "rev-vdW-DF2": 0.87, "RPBE": 1.78}, {"member": "1, (*O)SiF₃, bond to *O (a back bond)", "note": "Its own record lists a doubt.", "r²SCAN+rVV10": 0.07, "HSE06-D3(BJ)": 0.15, "rev-vdW-DF2": 0.0, "RPBE": -0.13}], "agreement": {"margin": 0.03, "all methods but RPBE": {"on_each_member's_sign": {"agree": 1, "disagree": 0, "too_close_to_tell": 1}, "on_each_pair's_order": {"agree": 1, "disagree": 0}}, "all methods": {"on_each_member's_sign": {"agree": 1, "disagree": 1}, "on_each_pair's_order": {"agree": 1, "disagree": 0}}, "HSE06-D3(BJ) against r²SCAN+rVV10": {"on_each_member's_sign": {"agree": 2, "disagree": 0}, "on_each_pair's_order": {"agree": 1, "disagree": 0}, "mean_difference": 0.195, "mean_absolute_difference_as_percent_of_the_mean_size": 57.4, "mean_absolute_difference_in_changes_between_members_as_percent_of_their_mean_size": 42.6}, "rev-vdW-DF2 against r²SCAN+rVV10": {"on_each_member's_sign": {"agree": 1, "disagree": 0, "too_close_to_tell": 1}, "on_each_pair's_order": {"agree": 1, "disagree": 0}, "mean_difference": 0.095, "mean_absolute_difference_as_percent_of_the_mean_size": 48.5, "mean_absolute_difference_in_changes_between_members_as_percent_of_their_mean_size": 61.1}, "RPBE against r²SCAN+rVV10": {"on_each_member's_sign": {"agree": 1, "disagree": 1}, "on_each_pair's_order": {"agree": 1, "disagree": 0}, "mean_difference": 0.485, "mean_absolute_difference_as_percent_of_the_mean_size": 201.5, "mean_absolute_difference_in_changes_between_members_as_percent_of_their_mean_size": 253.7}}}]}